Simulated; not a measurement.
{"formula": "VO2F", "space_group": "P1", "property": "electric field gradients and quadrupole couplings", "method": {"name": "r²SCAN", "program": "dft", "known_error": "In our tests on 74 crystals, 83 quadrupole couplings of various elements lay typically 10% from the measured ones, and within 25% four times in five, though small ones can be far off."}, "notes": ["The gradients are for atoms at rest. Vzz is the tensor's principal value of largest size. A coupling is the size of eQVzz/h, for the isotope's tabulated quadrupole moment Q (Stone, IAEA, INDC(NDS)-0833, 2021). A site's number counts its element's sites in the structure's order.", "The remaining notes are on the crystal's structure and ground state.", "The gap in r²SCAN is typically 20 to 30% too narrow, by our tests."], "caution": "Some of these results are doubtful; see the notes after them.", "structure": {"cell": {"a": 5.109, "b": 5.138, "c": 12.784, "alpha": 89.08, "beta": 90.17, "gamma": 60.06}, "sites": [["V", "1a", 0, 0, 0], ["V", "1a", 0.0139, 0.9757, 0.4928], ["V", "1a", 0.2408, 0.3665, 0.3301], ["V", "1a", 0.3263, 0.3626, 0.8288], ["V", "1a", 0.59, 0.7392, 0.1668], ["V", "1a", 0.6797, 0.6511, 0.6609], ["O", "1a", 0.0489, 0.2626, 0.4126], ["O", "1a", 0.1884, 0.0879, 0.9203], ["O", "1a", 0.2013, 0.6835, 0.4144], ["O", "1a", 0.2669, 0.9242, 0.5811], ["O", "1a", 0.2635, 0.7658, 0.0876], ["O", "1a", 0.3691, 0.5838, 0.7471], ["O", "1a", 0.3927, 0.0049, 0.2524], ["O", "1a", 0.6103, 0.2472, 0.9108], ["O", "1a", 0.6917, 0.908, 0.0812], ["O", "1a", 0.8501, 0.7728, 0.5813], ["O", "1a", 0.9393, 0.44, 0.7474], ["O", "1a", 0.9685, 0.5691, 0.2439], ["F", "1a", 0.0308, 0.6708, 0.915], ["F", "1a", 0.5148, 0.011, 0.747], ["F", "1a", 0.5393, 0.4267, 0.2514], ["F", "1a", 0.6214, 0.1109, 0.4163], ["F", "1a", 0.6938, 0.353, 0.5798], ["F", "1a", 0.8473, 0.3331, 0.0808]], "relaxed_in": "r²SCAN", "starting_structure": "a calculated one from the Materials Project"}, "values": {"sites": {"V1": {"Vzz_1e21_V_per_m2": 7.38, "asymmetry": 0.9, "Vzz_axis": "at 87° to its shortest bond (to O)", "isotope": "51V", "quadrupole_coupling_size_MHz": 9.28, "highest_NQR_line_MHz": 1.82}, "V2": {"Vzz_1e21_V_per_m2": -6.88, "asymmetry": 0.21, "Vzz_axis": "towards a neighbouring O", "isotope": "51V", "quadrupole_coupling_size_MHz": 8.66, "highest_NQR_line_MHz": 1.85}, "V3": {"Vzz_1e21_V_per_m2": 4.32, "asymmetry": 0.66, "Vzz_axis": "at 83° to its shortest bond (to O)", "isotope": "51V", "quadrupole_coupling_size_MHz": 5.43, "highest_NQR_line_MHz": 1.11}, "V4": {"Vzz_1e21_V_per_m2": -8.34, "asymmetry": 0.97, "isotope": "51V", "quadrupole_coupling_size_MHz": 10.5, "highest_NQR_line_MHz": 2.02}, "V5": {"Vzz_1e21_V_per_m2": -6.21, "asymmetry": 0.28, "Vzz_axis": "at 13° to its shortest bond (to O)", "isotope": "51V", "quadrupole_coupling_size_MHz": 7.81, "highest_NQR_line_MHz": 1.66}, "V6": {"Vzz_1e21_V_per_m2": 7.87, "asymmetry": 0.9, "Vzz_axis": "at 87° to its shortest bond (to O)", "isotope": "51V", "quadrupole_coupling_size_MHz": 9.9, "highest_NQR_line_MHz": 1.94}, "O1": {"Vzz_1e21_V_per_m2": -4.57, "asymmetry": 0.45, "isotope": "17O", "quadrupole_coupling_size_MHz": 2.83, "highest_NQR_line_MHz": 0.818}, "O2": {"Vzz_1e21_V_per_m2": 2.51, "asymmetry": 0.76, "isotope": "17O", "quadrupole_coupling_size_MHz": 1.56, "highest_NQR_line_MHz": 0.429}, "O3": {"Vzz_1e21_V_per_m2": -5.36, "asymmetry": 0.27, "isotope": "17O", "quadrupole_coupling_size_MHz": 3.32, "highest_NQR_line_MHz": 0.981}, "O4": {"Vzz_1e21_V_per_m2": -3.31, "asymmetry": 0.33, "isotope": "17O", "quadrupole_coupling_size_MHz": 2.05, "highest_NQR_line_MHz": 0.603}, "O5": {"Vzz_1e21_V_per_m2": -5.31, "asymmetry": 0.48, "isotope": "17O", "quadrupole_coupling_size_MHz": 3.29, "highest_NQR_line_MHz": 0.946}, "O6": {"Vzz_1e21_V_per_m2": -4.77, "asymmetry": 0.49, "isotope": "17O", "quadrupole_coupling_size_MHz": 2.95, "highest_NQR_line_MHz": 0.849}, "O7": {"Vzz_1e21_V_per_m2": -4.95, "asymmetry": 0.32, "isotope": "17O", "quadrupole_coupling_size_MHz": 3.06, "highest_NQR_line_MHz": 0.901}, "O8": {"Vzz_1e21_V_per_m2": -4.64, "asymmetry": 0.46, "isotope": "17O", "quadrupole_coupling_size_MHz": 2.87, "highest_NQR_line_MHz": 0.83}, "O9": {"Vzz_1e21_V_per_m2": -2.43, "asymmetry": 0.73, "isotope": "17O", "quadrupole_coupling_size_MHz": 1.5, "highest_NQR_line_MHz": 0.415}, "O10": {"Vzz_1e21_V_per_m2": -4.84, "asymmetry": 0.09, "isotope": "17O", "quadrupole_coupling_size_MHz": 2.99, "highest_NQR_line_MHz": 0.897}, "O11": {"Vzz_1e21_V_per_m2": -4.41, "asymmetry": 0.36, "isotope": "17O", "quadrupole_coupling_size_MHz": 2.73, "highest_NQR_line_MHz": 0.799}, "O12": {"Vzz_1e21_V_per_m2": -4.4, "asymmetry": 0.28, "isotope": "17O", "quadrupole_coupling_size_MHz": 2.72, "highest_NQR_line_MHz": 0.804}, "F1": {"Vzz_1e21_V_per_m2": 12.5, "asymmetry": 0.32}, "F2": {"Vzz_1e21_V_per_m2": 14.8, "asymmetry": 0.12}, "F3": {"Vzz_1e21_V_per_m2": 11.1, "asymmetry": 0.14}, "F4": {"Vzz_1e21_V_per_m2": 11.2, "asymmetry": 0.12}, "F5": {"Vzz_1e21_V_per_m2": 11.6, "asymmetry": 0.31}, "F6": {"Vzz_1e21_V_per_m2": 12.7, "asymmetry": 0.22}}}, "ground_state": {"method": "r²SCAN", "program": "dft", "energy_above_hull_meV_per_atom": 30, "magnetic_order": "none"}, "notes_on_the_results": {"notes": ["By Löwdin's projections, V1's d orbitals hold 3.13 electrons, and dxy + dx²−y² − (dxz + dyz)/2 − dz² is +0.28, with z along the axis of Vzz; V4's d orbitals hold 3.16 electrons, and dxy + dx²−y² − (dxz + dyz)/2 − dz² is −0.26, with z along the axis of Vzz; V6's d orbitals hold 3.14 electrons, and dxy + dx²−y² − (dxz + dyz)/2 − dz² is +0.28, with z along the axis of Vzz. These counts move charge from anions to cations, so they compare only between sites with like neighbours, and to about 0.03 electron. A positive imbalance makes Vzz more positive, but uneven p orbitals, which aren't counted, often outweigh it.", "Where the asymmetry is near 1, Vzz's sign and axis say little.", "The remaining notes are on the crystal's structure and ground state.", "Another structure of this formula, one from the Materials Project in space group Cc, lies 26 meV per atom below the crystal."]}, "run_times": {"this_property": ["r²SCAN single point with electric field gradients (24 atoms, 160 k-points): 44 s on 16 vCPUs (Intel Xeon).", "r²SCAN single point (24 atoms, 160 k-points): 67 s on 16 vCPUs (Intel Xeon).", "Together these used 30 vCPU-minutes."]}}